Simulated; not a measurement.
{"formula": "Co2NiRh", "space_group": "Pmma", "property": "plasma frequency and Fermi velocity", "method": {"name": "r²SCAN", "program": "The DFT code and BoltzTraP2 26.3.1", "known_error": "In our tests on 28 metals, its plasma frequencies missed the measured ones by 13% in the median and were mostly too high, most of all in the magnets Fe and FeSn, at 1.7 and 2.6 times the measured."}, "notes": ["BoltzTraP2 interpolated the bands from 2457 irreducible k-points. The sums over the Fermi surface are at 300 K, without spin–orbit coupling. The plasma frequency is Drude's, unscreened. All electrons are taken to have one mean free path λ, which isn't calculated. Correlations that make electrons heavier are left out.", "These are the figures of the magnetic order that is given, and can change much with that order.", "The remaining notes are on the crystal's structure and ground state.", "r²SCAN puts the magnetic metals Cr, Fe and Co too low in energy beside many of their compounds, so one that has been made can seem unstable, most of all where that element is among its competing phases.", "r²SCAN can give a metal moments that are too large, or that the real one lacks, and can choose the wrong order."], "caution": "The crystal's structure or ground state is in some doubt; see the notes after the results.", "structure": {"cell": {"a": 3.623, "b": 3.598, "c": 7.15}, "sites": [["Co", "2e", 0.25, 0, 0.1183], ["Co", "2f", 0.25, 0.5, 0.8827], ["Ni", "2e", 0.25, 0, 0.6311], ["Rh", "2f", 0.25, 0.5, 0.3645]], "relaxed_in": "r²SCAN", "starting_structure": "a calculated one from the Alexandria database"}, "values": {"plasma_frequency_eV": 5.83, "rms_fermi_velocity_1e5_m_per_s": 3.99, "resistivity_times_mean_free_path_1e-16_ohm_m2": 7.3, "lowest_plasma_frequency_eV": 5.69, "highest_plasma_frequency_eV": 6.03, "resistivity_times_mean_free_path_along_best_axis_1e-16_ohm_m2": 6.57, "resistivity_times_mean_free_path_along_worst_axis_1e-16_ohm_m2": 8.0, "spin_polarisation_of_current_percent": 34}, "ground_state": {"method": "r²SCAN", "program": "dft", "energy_above_hull_meV_per_atom": 41, "magnetic_order": "ferromagnetic"}, "notes_on_the_results": {"notes": ["The plasma frequency is 6.03 eV along a, 5.78 along b and 5.69 along c, with a root mean square of 5.83.", "The resistivity times λ is 6.57 × 10⁻¹⁶ Ω m² along a, 7.46 along b and 8.00 along c, with a harmonic mean of 7.30.", "The mean plasma frequency is 4.78 eV for the majority spin and 3.35 eV for the minority spin, which add in squares. In these sums the two spins have 0.14 and 0.81 states per eV and atom, with root-mean-square velocities of 8.42 and 2.48 × 10⁵ m/s. With one relaxation time, the current's spin polarisation is 34%, in favour of the majority spin.", "The remaining notes are on the crystal's structure and ground state.", "The ground state leaves out spin–orbit coupling, which is strong on Rh, and can change or remove the moments, and with them the order and any gap."]}, "run_times": {"this_property": ["r²SCAN single point with band energies, 13 runs (8 atoms, 900 k-points, spin-polarised): from 20 s (bands at 150 k-points) to 63 s (bands at 320 k-points) on 16 vCPUs (Intel Xeon), summing to 7.8 min.", "BoltzTraP2, band interpolation and Boltzmann transport, 4 runs (8 atoms, 19 bands): from 46 s (905 irreducible k-points) to 73 s (2,457 irreducible k-points) on 4 vCPUs (AMD EPYC), summing to 4.0 min.", "Together these used 2.4 vCPU-hours."]}}